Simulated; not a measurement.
{"formula": "UV3O10", "space_group": "P-1", "property": "relaxed structure and formation energy", "method": {"name": "r²SCAN+U (U = 1 eV on uranium and 1 eV on V)", "program": "dft", "known_error": "On oxides and halides of Ce and uranium in our tests, it missed measured formation enthalpies by 0.04 eV per atom on average."}, "notes": ["A learned potential took the relaxation's first steps, and DFT finished it. No distortion of lower symmetry was looked for, except any that an order of spins or orbitals brings, so the crystal may be unstable against one.", "The values with spin–orbit coupling rest on a further run, with no atom moved and the spins started along c. All the others leave it out.", "The hull is built from a list of measured and predicted phases of these elements, in the same method. Most of those were relaxed by a learned potential and then loosely by DFT, which in a few left the potential's cell as it was.", "The energies of the metals with a U, and of O₂, F₂ and Cl₂, each have a shift that is fitted to measured formation enthalpies.", "A label such as V1 counts that element's sites, in the structure's order.", "The formation energy is relative to uranium's fitted energy, V's fitted energy and O₂'s fitted energy.", "Uranium has no stable isotope, so this crystal is radioactive.", "Its gap is called direct or indirect in the zone of the magnetic cell, which is twice as large as the crystal's primitive cell and folds its bands.", "The formation energy isn't corrected for spin–orbit coupling.", "In our tests on six oxides and oxyhalides of Ti or V with one d electron, the gap in r²SCAN with a U was 0.1 to 0.7 eV too narrow in three, but about 0.8 too wide in the three whose measured gaps are only 0.1 to 0.2 eV.", "r²SCAN+U can choose the wrong magnetic order, or give one to a crystal that really has none.", "A U can give moments to a compound with one d electron that really has none, as it does the metal SrVO₃, and VO₂, whose ions really pair.", "With a U, an order of the d orbitals can distort a crystal far more than it really does."], "caution": "Some of these results are doubtful; see the notes after them.", "structure": {"cell": {"a": 6.908, "b": 6.949, "c": 8.864, "alpha": 67.01, "beta": 79.17, "gamma": 60.44}, "sites": [["U", "2i", 0.2491, 0.3811, 0.2495], ["V", "2i", 0.2419, 0.1099, 0.8069], ["V", "2i", 0.2531, 0.6631, 0.6957], ["V", "2i", 0.2537, 0.8789, 0.2571], ["O", "2i", 0.0368, 0.1905, 0.2484], ["O", "2i", 0.0436, 0.7959, 0.2387], ["O", "2i", 0.1728, 0.4071, 0.755], ["O", "2i", 0.2413, 0.7628, 0.4929], ["O", "2i", 0.242, 0.2756, 0.4668], ["O", "2i", 0.2568, 0.9974, 0.0057], ["O", "2i", 0.2576, 0.4854, 0.0326], ["O", "2i", 0.3311, 0.8405, 0.7431], ["O", "2i", 0.4558, 0.9708, 0.2484], ["O", "2i", 0.4622, 0.5676, 0.2594]], "relaxed_in": "r²SCAN+U (U = 1 eV on uranium and 1 eV on V)", "before_relaxation": {"source": "a calculated one from the Materials Project", "space_group": "Fddd", "origin_choice": 2, "cell": {"a": 7.019, "b": 12.231, "c": 16.37}, "sites": [["U", "8a", 0.125, 0.125, 0.125], ["V", "8b", 0.125, 0.125, 0.625], ["V", "16g", 0.125, 0.125, 0.4012], ["O", "16f", 0.125, 0.3339, 0.125], ["O", "16g", 0.125, 0.125, 0.0146], ["O", "16g", 0.125, 0.125, 0.5044], ["O", "32h", 0.0736, 0.2713, 0.8717]]}}, "values": {"formation_energy_eV_per_atom": -2.607, "energy_above_hull_meV_per_atom": 0, "band_gap_eV": 0.95, "gap_is_direct": true, "least_direct_gap_eV": 0.95, "density_g_per_cm3": 5.37, "volume_Å3_per_atom": 12.17, "magnetic_order": "antiferromagnetic", "kind_of_order_is_decided_in_this_method": true, "net_moment_μB_per_formula_unit": 0.0, "band_gap_with_spin_orbit_eV": 0.94, "dimensions_of_bonding": 3, "is_polar": false, "nearest_neighbours_Å": {"V–O": 1.63, "U–O": 1.77}, "neighbours": {"U": "8 O (2 at 1.77 and 6 at 2.42 to 2.54 Å, the nearest two 180° apart) [distorted UO₈ hexagonal bipyramid]", "V1 and V2": "5 O at 1.63 to 1.97 Å [VO₅ square pyramid]", "V3": "6 O at 1.78 to 2.05 Å [VO₆ octahedron, uneven bonds, angles 84 to 96°]", "O1, O2, O8, O9 and O10": "2 V at 1.77 to 1.94 Å (137 to 148° apart) and 1 U at 2.42 to 2.52 Å", "O3": "2 V at 1.75 and 1.97 Å (152° apart) and 1 U at 2.54 Å", "O4 and O6": "2 V (1 at 1.63 to 1.66 and 1 at 1.93 to 2.05 Å) (175 to 176° apart)", "O5 and O7": "1 U at 1.77 Å"}, "shortest_distances_of_other_pairs_Å": {"U–V": 3.41, "V–V": 3.46}, "lowest_mixture_of_other_formulas": [{"formula": "UV2O8", "space_group": "Pnma", "share_of_atoms": 0.629, "formation_energy_eV_per_atom": -2.641, "structure_is_from": "the Materials Project"}, {"formula": "V6O13", "space_group": "C2/m", "share_of_atoms": 0.271, "formation_energy_eV_per_atom": -2.405, "structure_is_from": "the Materials Project"}, {"formula": "UVO5", "space_group": "Pbcm", "share_of_atoms": 0.1, "formation_energy_eV_per_atom": -2.909, "structure_is_from": "the Materials Project"}], "energy_above_that_mixture_meV_per_atom": -3}, "notes_on_the_results": {"notes": ["The crystal's relaxation began in space group Fddd with 28 atoms in the primitive cell, and didn't keep that symmetry.", "Through its 8 O, U shares edges with 6 V. Through their 5 O, V1 and V2 each share edges with 2 U, and corners with 5 V (V–O–V 137 to 176°). Through its 6 O, V3 shares edges with 2 U, and corners with 6 V (V–O–V 137 to 176°).", "Another structure of this formula, one from the Materials Project in space group Fddd, lies 3 meV per atom above the crystal, which counts as a tie, and has nearly the same volume.", "Occupations of the f and d shells' natural orbitals, out of 1 for each spin, with U = 1 eV on uranium and 1 eV on V: U, 0.59, 0.27 × 2, 0.14, 0.03 × 2, 0.02 in both spins; V3, majority 0.93, 0.36, 0.27, 0.25, 0.22 and minority 0.32, 0.26, 0.20, 0.18, 0.13; V1, majority 0.36, 0.35, 0.34, 0.32, 0.23 and minority 0.35 × 2, 0.32, 0.31, 0.23; V2, 0.36, 0.35, 0.34, 0.31, 0.23 in both spins.", "The electrons with a U may settle in several states, and this is the lowest that a search found in this cell. The orbitals with a U have less symmetry than the starting structure, and the atoms were free to follow."]}, "run_times": {"relaxation_and_ground_state": ["The learned potential PET-OMat, first guess at the structure, which DFT may not use (28 atoms): 10 s on 4 vCPUs (AMD EPYC).", "r²SCAN+U single point, 3 runs (28 atoms): from 33 s (63 k-points, light settings) to 66 s (32 k-points, spin-polarised) on 4 vCPUs (AMD EPYC), summing to 2.4 min.", "r²SCAN+U single point, 48 runs: from 20 s (28 atoms, 64 k-points, spin-polarised, light settings) to 11 min (56 atoms, 72 k-points, spin-polarised) on 16 vCPUs (AMD EPYC), summing to 81 min.", "r²SCAN+U search for the lowest filling of the orbitals, 2 runs (28 atoms, 12 k-points, spin-polarised, light settings): 4.2 to 6.0 min each on 4 vCPUs (AMD EPYC).", "r²SCAN+U search for the lowest filling of the orbitals (56 atoms, 6 k-points, spin-polarised, light settings): 42 s on 16 vCPUs (AMD EPYC).", "r²SCAN+U relaxation, 12 runs: from 94 s (28 atoms, 63 k-points, 8 steps) to 49 min (56 atoms, 32 k-points, spin-polarised, 32 steps) on 16 vCPUs (AMD EPYC), summing to 2.5 h.", "r²SCAN+U single point with band energies, 4 runs (56 atoms, spin-polarised): from 2.5 min (24 k-points, bands at 12 k-points) to 13 min (72 k-points, bands at 129 k-points) on 16 vCPUs (AMD EPYC), summing to 31 min.", "r²SCAN+U+SOC single point with band energies (56 atoms, 24 k-points, bands at 12 k-points): 13 min on 32 vCPUs (AMD EPYC).", "Together these used 78 vCPU-hours."]}}